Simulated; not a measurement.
{"formula": "CuNbO3F", "space_group": "P-1", "property": "effective masses", "method": {"name": "r²SCAN without spin–orbit coupling or phonons, as the bare bands' conductivity masses, averaged over each edge's carriers at 300 K", "program": "The DFT code and BoltzTraP2 26.3.1"}, "notes": ["A carrier's mass is the harmonic mean over directions.", "The distance to the next band is the least at one k-point, among the states within 0.1 eV of the edge.", "The moments are held in their order, which a real crystal may have lost at 300 K. Another order, even of nearly the same energy, can halve or double a heavy mass.", "Values are capped at 50 mₑ. A heavier mass is only rough, and the interpolation's noise can make it far too light.", "The remaining notes are on the crystal's structure and ground state.", "r²SCAN can choose the wrong magnetic order, or give one to a crystal that really has none."], "caution": "Some of these results are doubtful; see the notes after them.", "structure": {"cell": {"a": 3.779, "b": 6.622, "c": 6.593, "alpha": 66.78, "beta": 86.76, "gamma": 81.32}, "sites": [["Cu", "2i", 0.2133, 0.3551, 0.1914], ["Nb", "2i", 0.235, 0.164, 0.7798], ["O", "2i", 0.1759, 0.3954, 0.8879], ["O", "2i", 0.2212, 0.3078, 0.4893], ["O", "2i", 0.2517, 0.9179, 0.1457], ["F", "2i", 0.3332, 0.85, 0.7587]], "relaxed_in": "r²SCAN", "starting_structure": "a measured one from the Crystallography Open Database"}, "values": {"electron_mass_mₑ": 16, "electron_masses_by_direction_mₑ": {"at 20° from the normal to the bc plane": 9.4, "at 33° from c": 17, "at 35° from the normal to the ac plane": "over 50"}, "electron_density_of_states_mass_mₑ": 10, "effective_density_of_conduction_states_at_300_K_per_cm3": 8.4e+20, "distance_to_the_next_conduction_band_of_its_spin_eV": 0.01, "hole_mass_mₑ": 13, "hole_masses_by_direction_mₑ": {"at 32° from the normal to the bc plane": 9.2, "at 17° from c": 11, "at 28° from b": 27}, "hole_density_of_states_mass_mₑ": 11, "effective_density_of_valence_states_at_300_K_per_cm3": 9.3e+20, "distance_to_the_next_valence_band_of_its_spin_eV": 0.16}, "ground_state": {"method": "r²SCAN", "program": "dft", "energy_above_hull_meV_per_atom": 27, "magnetic_order": "antiferromagnetic"}, "notes_on_the_results": {"notes": ["Electrons: 9.44 mₑ at 20° from the normal to the bc plane, 17.1 at 33° from c and 51 at 35° from the normal to the ac plane, with a harmonic mean of 16.3. Their density-of-states mass, with all bands and valleys, is 10.4 mₑ. At the edge's own wavevector, the next band of its spin lies 0.13 eV higher. Among the states within 0.1 eV of the edge, that vertical distance falls to about 0.01 eV.", "The gap of these bands, 1.75 eV, is well under HSE06's, 4.03, but HSE06 can overstate the gaps of such compounds, so either may be the nearer.", "The magnetic cell is twice as large as the crystal's primitive cell. That folds the bands, so the next band can be the same one, brought from another wavevector.", "The remaining notes are on the crystal's structure and ground state.", "Without a U, the gap in r²SCAN of a compound with moments on an open d shell can be several times too narrow."], "on_the_method": {"known_error": "We have no test on magnets or on bands as narrow as its electrons' and holes', whose masses depend strongly on the functional, and whose real carriers often hop as small polarons."}}, "run_times": {"this_property": ["r²SCAN single point with band energies, 4 runs (24 atoms, 168 k-points, spin-polarised): from 54 s (bands at 98 k-points) to 3.8 min (bands at 320 k-points) on 16 vCPUs (AMD EPYC), summing to 8.0 min.", "BoltzTraP2, band interpolation and Boltzmann transport (24 atoms, 14 bands, 359 irreducible k-points): 4 s on 4 vCPUs (AMD EPYC).", "Together these used 2.1 vCPU-hours."]}}